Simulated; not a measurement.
{"formula": "LiGdCl4", "space_group": "I4_1/a", "property": "surface energy and band edges", "of": {"face": "(1 0 1)", "termination": "Cl, with Li at 0.93 Å beneath it as cut"}, "method": {"name": "r²SCAN on a slab, with HSE06 for the band edges that are marked so", "program": "dft", "known_error": "Magnets with a gap are untested, and on ten faces of other crystals ionisation energies were on average 0.8 eV too low in r²SCAN and 0.4 eV off in HSE06, and up to 1.7 and 1.1 too low."}, "notes": ["The slab was started in the crystal's magnetic order, and no other was tried at the face.", "The band edges are the crystal's own, and leave out the face's states in the gap.", "The moments are sizes, for each element's outermost atoms, however deep those lie. Each is within a sphere whose radius is about 0.4 of its atom's shortest bond, so a change in that bond at the face changes the value by that alone.", "The cut isn't flat, but goes round some atoms.", "The cut breaks 8.4 Li–Cl (2.38 Å) and 4.2 Gd–Cl (2.87 Å) bonds per nm², for the two new faces together.", "The slab's atoms weren't shaken in DFT, so any distortion that orders the orbitals at the face may have been missed. In our tests with a U on six faces whose ions have a choice of orbitals, shaking lowered two surface energies, by 12 and 23%.", "The slab is bare and stoichiometric. A learned potential (PET-OMat, with Tb for Gd) chose its cut and starting positions, from which r²SCAN relaxed it, with its middle held. A reconstruction may have been missed.", "The remaining notes are on the crystal's structure and ground state.", "The gap of a halide in r²SCAN is typically 25 to 35% too narrow, by our tests.", "r²SCAN can choose the wrong magnetic order, or give one to a crystal that really has none."], "caution": "Some of these results are doubtful; see the notes after them.", "values": {"surface_energy_J_per_m2": 0.26, "ionisation_energy_eV": 8.14, "electron_affinity_eV": 4.59, "ionisation_energy_hse06_eV": 8.76, "electron_affinity_hse06_eV": 2.96, "gap_at_face_eV": 3.22, "filled_surface_states_above_valence_top_eV": 0.33, "tensile_surface_stress_averaged_over_directions_N_per_m": 0.3, "outer_atoms_move_out_from_slab_middle_A": {"Cl": -0.41}, "moment_within_spheres_of_topmost_atoms_μB": {"Gd": 6.95}, "their_moment_within_spheres_in_the_crystal_μB": {"Gd": 6.97}}, "structure": {"origin_choice": 2, "cell": {"a": 6.465, "c": 13.201}, "sites": [["Li", "4a", 0, 0.25, 0.125], ["Gd", "4b", 0, 0.25, 0.625], ["Cl", "16f", 0.1702, 0.0322, 0.7952]], "relaxed_in": "r²SCAN", "starting_structure": "a measured one from the Crystallography Open Database", "slab": {"atoms": 72, "thickness_A": 17.4, "surface_cell": {"a": 8.03, "b": 12.17, "gamma": 103.4}}}, "ground_state": {"method": "r²SCAN", "program": "dft", "energy_above_hull_meV_per_atom": 1, "magnetic_order": "ferromagnetic", "kind_of_order_is_decided_in_this_method": false}, "notes_on_the_results": {"notes": ["Relaxing forms new Li–Cl bonds of 2.36 Å in place of severed ones.", "It moves Cl atoms by up to 2.8 Å, so the values are of a face that has rearranged, and may no longer end as it was cut.", "Another cut of this face gives 0.26 J/m².", "The remaining notes are on the crystal's structure and ground state.", "Learned potentials relaxed some other structures of this formula and put them higher, and DFT didn't calculate them, so one may still be lower.", "The magnetic order is undecided, since the lowest states are too close to rank with confidence."]}, "run_times": {"this_property": ["The learned potential PET-OMat, first guess at the structure, which DFT may not use (12 atoms): 10 s on 4 vCPUs (AMD EPYC).", "The learned potential PET-OMat, screening and relaxations of candidate slabs, 4 runs (at most 96 atoms): from 37 s (1 face) to 6.3 min (12 faces) on 16 vCPUs (AMD EPYC), summing to 12 min.", "r²SCAN relaxation in a fixed cell, 10 runs (spin-polarised, cell with vacuum): from 21 s (24 atoms, 9 k-points, 4 steps) to 82 s (72 atoms, 4 k-points, 6 steps) on 16 vCPUs (AMD EPYC), summing to 8.3 min.", "r²SCAN single point, 14 runs (spin-polarised): from 12 s (24 atoms, 30 k-points) to 64 s (60 atoms, 9 k-points, cell with vacuum) on 16 vCPUs (AMD EPYC), summing to 7.6 min.", "r²SCAN single point, 5 runs (spin-polarised): from 16 s (12 atoms, 4×4×4 k-mesh) to 35 s (24 atoms, 4 k-points, cell with vacuum) on 4 vCPUs (AMD EPYC), summing to 2.3 min.", "r²SCAN single point with band energies, 5 runs (spin-polarised, cell with vacuum): from 60 s (36 atoms, 12 k-points, bands at 20 k-points) to 2.3 min (72 atoms, 6 k-points, bands at 17 k-points) on 16 vCPUs (AMD EPYC), summing to 8.0 min.", "r²SCAN single point with band energies, 2 runs (12 atoms, bands at 1 k-point, spin-polarised): 11 s (16 k-points) and 12 s (32 k-points) on 4 vCPUs (AMD EPYC).", "HSE06 single point with band energies (12 atoms, 16 k-points, bands at 3 k-points, spin-polarised): 19 s on 16 vCPUs (AMD EPYC).", "HSE06 single point, 5 runs (spin-polarised, cell with vacuum): from 45 s (24 atoms, 4 k-points) to 1.9 min (36 atoms, 4 k-points) on 16 vCPUs (AMD EPYC), summing to 6.6 min.", "Together these used 12 vCPU-hours.", "These runs were for 5 cuts of its faces together."]}}